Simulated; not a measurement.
{"material": "amorphous SiO₂/largely crystalline HfO₂ with an oxide layer of 75% Zr and 25% Sc", "family": "dipole layers between amorphous silica and largely crystalline hafnia", "design": {"dopant": "Zr", "codopant": "Sc", "share": 25}, "added_cations_1e14_per_cm2": {"Sc": 1.81, "Zr": 5.44}, "method": "Learned potentials made this structure. NEP89 quenched the two films, and PET-MAD relaxed them, and then, with every mass set to 25 u, melted the middle of the stack at 5000 K, held it at 3200 K for 4.5 ps, cooled it to 1400 K in 9 ps and then to 100 K, and relaxed it. r²SCAN at 500 eV (PAW, Γ point, dipole correction) then relaxed it for up to 12 steps, towards 0.12 eV/Å. Atoms tagged 0 stayed where the potentials put them, and those tagged 2 moved as one body. The undoped stacks' and crystalline oxides' values were calculated beforehand in the DFT code, with the same PAW files. A threshold shift is the vacuum step of a blank, which is the same stack with a layer of HfO₂, less this stack's.", "check_against_measurements": "This method missed its check: for six elements, differences between mean shifts were 0.32 V off, where 0.25 was allowed and predicting no change gives 0.44. That supports a large change's direction, and not its size. The other quantities are unchecked. Measured with Sc alone, in other stacks: −0.05 V for a whole film of its oxide, with fixed charge taken out (Adachi et al., ECS Transactions 11(4), 157, 2007). No measured shift was compared for Zr.", "limits": "There is no silicon channel, gate metal or fixed charge, and the layer was put at the interface by hand. The potentials have no explicit long-range electrostatics. PET-MAD's energies favour large dipoles more than r²SCAN's do, so it probably exaggerates differences between layers. The slab's free faces can set its gap. The melt's height is fixed by an assumed volume for each oxide, which the added thickness mostly repeats.", "note": "This is one small glass. Its step scatters from glass to glass by 0.6 to 1.2 V, depending on the layer, so only the mean of many is a prediction. A state's shares are as the DFT code divides it among the atoms, and another division would give other shares.", "zero_of_the_shifts": "The blank only adds HfO₂ to HfO₂, which should shift nothing, yet its vacuum step lies 0.26 ± 0.05 V from that of the stack with no layer, for an unknown cause. So the zero of these shifts is unsure by about that much, and those from the blank were mostly more negative than the measured ones. This layer's mean shift is negative from the blank and positive from the stack with no layer, so the calculation doesn't show which way it moves a threshold.", "threshold_shift_of_all_cells_V": {"mean": -0.095, "standard_error": 0.066, "cells": 127, "mean_from_the_stack_with_no_layer": 0.167}, "r2SCAN": {"vacuum_step_hafnia_less_silica_eV": -1.38, "slab_gap_eV": 3.709, "highest_filled_state_shares": {"O": 0.95, "Si": 0.0, "Hf": 0.05, "Zr": 0.0, "Sc": 0.0}, "lowest_empty_state_shares": {"O": 0.36, "Si": 0.0, "Hf": 0.28, "Zr": 0.32, "Sc": 0.03}, "threshold_shift_V": 0.364, "largest_force_left_eV_per_angstrom": 0.069, "dopants": {"Sc": {"effective_coordination_number": 5.17, "oxygen_bond_angstrom": 2.119, "share_of_its_oxygens_on_Si": 0.2, "share_of_its_oxygens_on_Hf": 0.6}, "Zr": {"effective_coordination_number": 5.4, "oxygen_bond_angstrom": 2.089, "share_of_its_oxygens_on_Si": 0.33, "share_of_its_oxygens_on_Hf": 0.63}}, "Si_O_Si_bridges": 42, "oxygens_on_one_Si": 12, "O_O_bonds": 0}, "structure_from_the_learned_potentials": {"cell_angstrom": [10.5, 10.5, 29.0], "elements": "O Si O O O Si Si Si Si O O Si O O O O Si O O O O O O Si O Si O O O O O Si O O O O Si O O Si O O Si O Si Si O O O Si Si Si Si O Si Si O Si O O O Si Si O O O O O O O O O O Hf O O O Hf Hf Hf O O O Hf O O O O Hf Hf Hf Hf O Hf Hf O O O O O Hf Hf O O O Hf Hf Hf O O O O O O O Hf O O O O O O O Hf O O Hf Hf Hf O O Hf O O O O Hf O O O O O O Hf O Zr O O O O O O O Sc Zr Zr Zr O Zr O O O O O O Zr Sc", "tags": "10011101111111000001100011010111011110101011100001010001110100000111000122221112212121111111212211222121222122221112111221121212211122112211221211111111111111111111111", "positions_angstrom": [[5.622, 5.528, 15.09], [4.524, 10.298, 5.827], [1.972, 4.996, 6.373], [5.456, 9.21, 9.522], [2.388, 4.344, 10.789], [4.676, 3.112, 12.625], [3.104, 3.962, 6.943], [10.042, 6.356, 12.116], [6.722, 6.563, 14.352], [1.123, 8.764, 10.121], [0.588, 4.335, 17.911], [1.993, 9.91, 10.896], [2.576, 9.54, 12.418], [7.299, 2.385, 9.666], [4.598, 0.019, 7.465], [3.506, 0.895, 5.163], [0.924, 6.164, 6.838], [7.426, 4.479, 6.22], [9.435, 8.549, 8.537], [8.931, 5.171, 12.309], [6.926, 0.058, 11.205], [1.912, 10.171, 6.768], [0.801, 6.593, 8.407], [9.848, 1.529, 6.171], [6.27, 8.083, 14.729], [4.064, 5.616, 14.395], [3.828, 8.836, 5.602], [8.442, 2.144, 11.843], [4.62, 3.964, 6.276], [0.993, 5.68, 12.433], [4.717, 5.849, 10.514], [0.095, 7.721, 9.39], [3.237, 8.404, 8.121], [6.174, 2.937, 13.173], [4.0, 4.529, 13.219], [0.387, 5.306, 15.464], [6.129, 9.151, 10.985], [7.57, 10.186, 7.42], [8.144, 6.24, 15.004], [2.565, 8.672, 6.647], [1.163, 0.718, 11.394], [9.697, 3.078, 6.577], [9.184, 3.537, 12.285], [6.311, 6.184, 12.822], [6.206, 6.175, 11.187], [2.15, 1.126, 6.046], [9.974, 0.565, 7.484], [9.91, 5.659, 6.454], [6.497, 2.114, 6.807], [3.827, 4.503, 10.057], [7.138, 0.727, 6.236], [7.898, 1.223, 10.627], [8.919, 4.444, 6.926], [8.658, 4.427, 8.544], [4.135, 9.626, 8.749], [7.346, 3.978, 9.388], [6.814, 7.659, 10.854], [1.337, 4.164, 11.977], [6.092, 4.233, 8.422], [3.182, 10.345, 9.861], [2.488, 2.455, 6.942], [8.942, 10.105, 8.302], [6.124, 3.7, 6.879], [1.508, 7.546, 6.164], [8.492, 1.073, 5.392], [7.13, 4.961, 10.632], [8.914, 0.327, 9.751], [9.898, 6.922, 10.613], [3.309, 4.565, 8.408], [6.03, 0.002, 5.291], [0.724, 1.404, 5.314], [4.612, 3.304, 10.958], [3.596, 2.639, 22.019], [5.347, 3.756, 22.3], [0.1, 5.166, 21.818], [5.34, 5.127, 23.769], [0.9, 6.738, 18.779], [7.216, 10.3, 19.582], [7.0, 5.247, 19.618], [7.099, 1.173, 23.409], [7.097, 10.416, 21.828], [2.043, 1.275, 19.881], [1.846, 10.377, 23.781], [3.84, 1.386, 15.867], [7.094, 7.89, 22.01], [5.352, 9.2, 20.199], [2.021, 2.594, 16.193], [0.043, 1.881, 18.429], [9.916, 7.194, 15.179], [3.904, 0.306, 19.647], [3.755, 5.206, 19.804], [1.936, 2.675, 18.423], [3.585, 5.167, 21.818], [8.56, 2.459, 18.382], [8.85, 3.755, 22.303], [8.843, 5.13, 23.77], [7.985, 0.551, 17.653], [5.667, 1.126, 19.529], [8.852, 10.377, 23.78], [5.347, 10.378, 23.783], [5.344, 9.008, 22.31], [5.082, 7.832, 18.668], [3.594, 10.415, 21.826], [2.767, 10.469, 14.803], [0.099, 2.64, 22.021], [3.59, 6.418, 23.404], [1.847, 3.757, 22.306], [0.014, 0.213, 19.76], [0.098, 10.418, 21.822], [0.093, 7.892, 22.013], [5.35, 2.32, 23.829], [1.839, 7.57, 23.833], [8.787, 3.889, 20.013], [5.295, 4.008, 20.173], [3.627, 9.284, 18.248], [3.598, 1.17, 23.409], [9.938, 7.503, 13.258], [8.645, 6.354, 19.426], [9.03, 8.877, 15.866], [1.85, 2.32, 23.837], [5.345, 7.568, 23.831], [5.98, 6.078, 17.865], [5.465, 2.683, 15.856], [7.092, 6.42, 23.399], [1.927, 4.124, 20.123], [7.09, 5.166, 21.814], [1.733, 8.51, 18.264], [8.845, 9.008, 22.306], [0.099, 1.169, 23.41], [5.328, 6.558, 20.188], [3.69, 7.14, 14.072], [1.774, 5.72, 16.985], [7.101, 2.641, 22.016], [8.84, 7.57, 23.83], [3.532, 1.363, 17.812], [1.625, 9.185, 20.139], [1.843, 9.008, 22.307], [3.592, 7.891, 22.019], [8.657, 1.261, 19.988], [3.308, 6.727, 18.308], [1.844, 5.128, 23.78], [8.848, 2.32, 23.836], [8.956, 9.294, 20.163], [0.093, 6.422, 23.403], [0.305, 1.12, 14.676], [1.811, 1.034, 13.274], [3.547, 4.116, 18.049], [1.473, 3.208, 13.325], [5.189, 9.121, 12.284], [5.133, 10.296, 15.47], [6.992, 3.785, 18.019], [3.335, 5.144, 15.762], [0.37, 9.904, 17.842], [9.701, 0.352, 16.238], [7.0, 9.584, 16.024], [10.318, 5.357, 19.685], [4.118, 9.09, 13.893], [0.003, 3.481, 11.339], [5.285, 4.393, 16.96], [1.207, 7.568, 16.357], [9.148, 3.291, 13.894], [3.769, 1.886, 13.277], [6.595, 8.942, 17.926], [9.143, 2.571, 16.339], [7.858, 0.574, 14.996], [0.26, 3.218, 15.267], [7.372, 2.42, 14.663]]}, "structure_after_r2SCAN": {"cell_angstrom": [10.5, 10.5, 29.0], "elements": "O Si O O O Si Si Si Si O O Si O O O O Si O O O O O O Si O Si O O O O O Si O O O O Si O O Si O O Si O Si Si O O O Si Si Si Si O Si Si O Si O O O Si Si O O O O O O O O O O Hf O O O Hf Hf Hf O O O Hf O O O O Hf Hf Hf Hf O Hf Hf O O O O O Hf Hf O O O Hf Hf Hf O O O O O O O Hf O O O O O O O Hf O O Hf Hf Hf O O Hf O O O O Hf O O O O O O Hf O Zr O O O O O O O Sc Zr Zr Zr O Zr O O O O O O Zr Sc", "tags": "10011101111111000001100011010111011110101011100001010001110100000111000122221112212121111111212211222121222122221112111221121212211122112211221211111111111111111111111", "positions_angstrom": [[5.424, 5.342, 14.923], [4.524, 10.298, 5.827], [1.972, 4.996, 6.373], [5.45, 9.146, 9.481], [2.272, 4.267, 10.704], [4.52, 2.96, 12.489], [3.104, 3.962, 6.943], [9.984, 6.322, 12.051], [6.554, 6.388, 14.27], [1.112, 8.75, 10.033], [0.309, 3.988, 17.558], [1.943, 9.913, 10.786], [2.459, 9.488, 12.295], [7.282, 2.319, 9.592], [4.598, 0.019, 7.465], [3.506, 0.895, 5.163], [0.924, 6.164, 6.838], [7.426, 4.479, 6.22], [9.435, 8.549, 8.537], [8.855, 5.171, 12.284], [6.892, -0.029, 11.166], [1.912, 10.171, 6.768], [0.801, 6.593, 8.407], [9.848, 1.529, 6.171], [6.06, 7.886, 14.633], [3.89, 5.469, 14.187], [3.828, 8.836, 5.602], [8.341, 2.102, 11.806], [4.62, 3.964, 6.276], [0.922, 5.62, 12.352], [4.656, 5.745, 10.483], [0.071, 7.705, 9.363], [3.237, 8.404, 8.121], [6.02, 2.792, 13.0], [3.843, 4.393, 13.008], [0.18, 5.119, 15.246], [6.097, 9.06, 10.949], [7.57, 10.186, 7.42], [7.969, 6.063, 14.922], [2.565, 8.672, 6.647], [1.084, 0.709, 11.255], [9.697, 3.078, 6.577], [9.055, 3.531, 12.206], [6.191, 6.047, 12.736], [6.145, 6.075, 11.12], [2.15, 1.126, 6.046], [9.974, 0.565, 7.484], [9.91, 5.659, 6.454], [6.497, 2.114, 6.807], [3.739, 4.426, 10.029], [7.138, 0.727, 6.236], [7.838, 1.162, 10.591], [8.919, 4.444, 6.926], [8.658, 4.427, 8.544], [4.135, 9.626, 8.749], [7.346, 3.919, 9.356], [6.768, 7.559, 10.811], [1.204, 4.092, 11.877], [6.092, 4.233, 8.422], [3.178, 10.371, 9.826], [2.488, 2.455, 6.942], [8.942, 10.105, 8.302], [6.124, 3.7, 6.879], [1.508, 7.546, 6.164], [8.492, 1.073, 5.392], [7.093, 4.846, 10.632], [8.908, 0.293, 9.76], [9.852, 6.909, 10.564], [3.309, 4.565, 8.408], [6.03, 0.002, 5.291], [0.724, 1.404, 5.314], [4.467, 3.145, 10.83], [3.328, 2.279, 21.712], [5.078, 3.396, 21.994], [-0.168, 4.806, 21.512], [5.072, 4.767, 23.462], [0.74, 6.357, 18.531], [6.972, 9.98, 19.312], [6.755, 4.964, 19.339], [6.831, 0.813, 23.103], [6.829, 10.056, 21.521], [1.732, 0.934, 19.584], [1.577, 10.017, 23.475], [3.66, 1.208, 15.642], [6.826, 7.53, 21.704], [5.083, 8.894, 19.911], [1.835, 2.391, 15.938], [-0.23, 1.501, 18.0], [9.733, 7.029, 15.062], [3.662, 0.016, 19.373], [3.496, 4.938, 19.524], [1.674, 2.362, 18.147], [3.317, 4.807, 21.512], [8.26, 2.175, 18.124], [8.582, 3.395, 21.996], [8.575, 4.77, 23.464], [7.688, 0.298, 17.383], [5.429, 0.824, 19.286], [8.584, 10.017, 23.473], [5.079, 10.018, 23.476], [5.076, 8.648, 22.004], [4.858, 7.559, 18.376], [3.325, 10.055, 21.52], [2.539, 10.313, 14.661], [-0.169, 2.28, 21.714], [3.322, 6.058, 23.097], [1.579, 3.397, 22.0], [-0.233, -0.118, 19.458], [-0.17, 10.058, 21.516], [-0.175, 7.532, 21.707], [5.082, 1.96, 23.523], [1.571, 7.21, 23.527], [8.546, 3.557, 19.738], [5.008, 3.719, 19.856], [3.401, 9.034, 17.945], [3.33, 0.81, 23.103], [9.854, 7.472, 13.184], [8.429, 6.016, 19.115], [8.836, 8.704, 15.7], [1.581, 1.96, 23.53], [5.076, 7.208, 23.525], [5.767, 5.81, 17.61], [5.297, 2.477, 15.639], [6.824, 6.06, 23.092], [1.645, 3.776, 19.818], [6.821, 4.806, 21.508], [1.539, 8.19, 18.007], [8.577, 8.648, 22.0], [-0.169, 0.809, 23.104], [5.079, 6.267, 19.908], [3.511, 6.989, 13.883], [1.584, 5.419, 16.74], [6.833, 2.281, 21.709], [8.572, 7.21, 23.524], [3.326, 1.156, 17.597], [1.384, 8.825, 19.876], [1.574, 8.648, 22.0], [3.324, 7.531, 21.713], [8.445, 0.932, 19.702], [3.104, 6.484, 18.016], [1.575, 4.768, 23.474], [8.58, 1.96, 23.53], [8.686, 8.95, 19.863], [-0.175, 6.062, 23.097], [0.057, 0.986, 14.516], [1.609, 0.958, 13.168], [3.229, 3.902, 17.759], [1.286, 3.104, 13.202], [5.103, 9.025, 12.202], [4.943, 10.132, 15.25], [6.727, 3.518, 17.787], [3.14, 4.932, 15.509], [0.148, 9.553, 17.594], [9.517, 0.15, 16.062], [6.819, 9.42, 15.81], [10.084, 5.007, 19.387], [3.926, 8.949, 13.741], [-0.159, 3.489, 11.211], [5.033, 4.16, 16.708], [1.047, 7.31, 16.141], [8.966, 3.25, 13.802], [3.602, 1.769, 13.204], [6.386, 8.655, 17.677], [8.787, 2.381, 16.119], [7.698, 0.363, 14.74], [-0.005, 3.058, 15.194], [7.235, 2.219, 14.461]]}, "run_times": ["melt and quench of 2 cells with the learned potential PET-MAD, 64 runs (167 atoms): 2,352 to 5,204 s each on 4 vCPUs (AMD EPYC, Intel Xeon).", "r²SCAN relaxation, 128 runs (167 atoms): 99 to 1,208 s each on 16 vCPUs (AMD EPYC, Intel Xeon).", "HSE06 single point, 4 runs (167 atoms): 460 to 646 s each on 16 vCPUs (AMD EPYC)."]}